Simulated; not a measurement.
{"formula": "Y2CuSi", "space_group": "Amm2", "property": "electric field gradients and quadrupole couplings", "method": {"name": "r²SCAN", "program": "dft", "known_error": "In our tests on 74 crystals, none a known magnet or with a U, 83 quadrupole couplings lay typically 10% from the measured ones, but small ones can be far off, and in four salts with nearly degenerate d orbitals Fe's Mössbauer splittings were mostly 1.6 to 3 times too large."}, "notes": ["The gradients are for atoms at rest. Vzz is the tensor's principal value of largest size. A coupling is the size of eQVzz/h, for the isotope's tabulated quadrupole moment Q (Stone, IAEA, INDC(NDS)-0833, 2021). A site's number counts its element's sites in the structure's order.", "The gradients are those of the magnetic state, whose order, uneven filling of the orbitals or slight distortion can give a site a gradient or an asymmetry that the structure's symmetry forbids. Where it makes a site's atoms differ, the largest is given. An NQR line leaves out the hyperfine field of that order, which would split it."], "caution": "Some of these results are doubtful; see the notes after them.", "structure": {"cell": {"a": 4.074, "b": 4.068, "c": 10.715}, "sites": [["Y", "2a", 0, 0, 0], ["Y", "2b", 0.5, 0, 0.2796], ["Cu", "2a", 0, 0, 0.7041], ["Si", "2b", 0.5, 0, 0.5691]], "relaxed_in": "r²SCAN", "starting_structure": "a calculated one from the Alexandria database"}, "values": {"sites": {"Y1": {"Vzz_1e21_V_per_m2": 1.72, "asymmetry": 0.14}, "Y2": {"Vzz_1e21_V_per_m2": 1.8, "asymmetry": 0.45}, "Cu": {"Vzz_1e21_V_per_m2": 4.26, "asymmetry": 0.11, "Vzz_axis": "along b", "isotope": "63Cu", "quadrupole_coupling_size_MHz": 22.7, "highest_NQR_line_MHz": 11.4}, "Si": {"Vzz_1e21_V_per_m2": -1.26, "asymmetry": 0.21}}}, "ground_state": {"method": "r²SCAN", "program": "dft", "energy_above_hull_meV_per_atom": 15, "magnetic_order": "ferromagnetic", "kind_of_order_is_decided_in_this_method": false}, "notes_on_the_results": {"notes": ["By Löwdin's projections, Cu's d orbitals hold 9.67 electrons, and dxy + dx²−y² − (dxz + dyz)/2 − dz² is 0.00, with z along the axis of Vzz. These counts move charge from anions to cations, so they compare only between sites with like neighbours, and to about 0.03 electron. A positive imbalance makes Vzz more positive, but uneven p orbitals, which aren't counted, often outweigh it.", "At Y1, Y2 and Si, a coarser mesh of k-points may change the gradient by up to a quarter, or by 0.04 × 10²¹ V/m² where it is small.", "The remaining notes are on the crystal's structure and ground state.", "The magnetic order is undecided, since the lowest states are too close to rank with confidence. DFT often gives a metal weak moments that the real one lacks, so this one's may not be real."]}, "run_times": {"this_property": ["r²SCAN single point with electric field gradients, 2 runs (4 atoms, spin-polarised): 2.2 min (4,500 k-points) and 4.6 min (11,760 k-points) on 16 vCPUs (AMD EPYC).", "r²SCAN single point, 2 runs (4 atoms, 2,304 k-points, spin-polarised): 65 s to 5.9 min each on 16 vCPUs.", "Together these used 3.7 vCPU-hours."]}}